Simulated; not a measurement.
{"formula": "Sr3InP3", "space_group": "Pnma", "property": "Seebeck coefficient against doping and temperature", "of": {"carriers": "electrons"}, "method": {"name": "Boltzmann equation at a constant relaxation time, on r²SCAN's bands with spin–orbit coupling and without rVV10", "program": "The DFT code and BoltzTraP2 26.3.1", "known_error": "In our only tests with gaps over 1 eV in r²SCAN, on three oxides and TiCoSb, whose gaps reach 2.2 eV, it fell short of all 14 measured coefficients, typically by a third. Our checks add no k-points between the lines that a note describes, so a value can occasionally be off by several times what they show, above all where many bands cross near an edge, as in a supercell."}, "notes": ["Each mass is that of one parabolic band with as many electrons and the same conductivity or Seebeck coefficient. Those are of the electrons alone, and count the undoped crystal's own among them.", "While one sign of carrier conducts, the coefficient depends on how the relaxation time changes with energy, and not on its length. The second set of values has scattering in proportion to the density of states, which in doped crystals missed measurements by more, nearly always falling short, and sometimes had the wrong sign.", "Doping only moves the Fermi level in the static crystal's bands, which is crude at 10²¹ per cm³. Phonon drag and polarons are left out, and whether the crystal can be so doped or so heated isn't calculated."], "caution": "Some of these results are doubtful; see the notes after them.", "structure": {"cell": {"a": 12.818, "b": 4.324, "c": 13.825}, "sites": [["Sr", "4c", 0.0737, 0.25, 0.1045], ["Sr", "4c", 0.2742, 0.25, 0.2935], ["Sr", "4c", 0.3562, 0.25, 0.003], ["In", "4c", 0.0526, 0.25, 0.7018], ["P", "4c", 0.0467, 0.25, 0.3564], ["P", "4c", 0.0952, 0.25, 0.885], ["P", "4c", 0.2416, 0.25, 0.6281]], "relaxed_in": "r²SCAN+rVV10", "starting_structure": "a measured one from the Crystallography Open Database"}, "values": {"net_doping_per_cm3": [1e+18, 1e+19, 1e+20, 1e+21], "seebeck_coefficient_microvolt_per_K": {"300 K": [-434, -242, -92, -16], "600 K": [-532, -336, -157, -31], "900 K": [-579, -388, -199, -48]}, "seebeck_coefficient_with_scattering_by_density_of_states_microvolt_per_K": {"300 K": [-384, -194, -51, 8], "600 K": [-474, -278, -109, -1], "900 K": [-527, -334, -153, -11]}, "seebeck_coefficient_by_axis_microvolt_per_K": {"a": {"300 K": [-434, -242, -90, -4], "600 K": [-522, -325, -139, 0], "900 K": [-554, -362, -166, -7]}, "b": {"300 K": [-435, -243, -93, -17], "600 K": [-536, -340, -162, -34], "900 K": [-586, -394, -205, -51]}, "c": {"300 K": [-419, -225, -66, -12], "600 K": [-502, -306, -129, -21], "900 K": [-529, -359, -174, null]}}, "conductivity_over_relaxation_time_1e18_per_ohm_m_s": {"300 K": [0.076, 0.76, 7.3, 53], "600 K": [0.073, 0.73, 7.1, 52], "900 K": [0.071, 0.7, 6.8, 50]}, "conductivity_over_relaxation_time_by_axis_1e18_per_ohm_m_s": {"a": {"300 K": [0.038, 0.38, 3.7, 9.8], "600 K": [0.036, 0.36, 3.3, 9.6], "900 K": [0.032, 0.31, 2.9, 9.6]}, "b": {"300 K": [0.18, 1.8, 17, 140], "600 K": [0.17, 1.7, 17, 140], "900 K": [0.17, 1.7, 17, 140]}, "c": {"300 K": [0.013, 0.13, 0.95, 5.0], "600 K": [0.01, 0.1, 0.83, 4.7], "900 K": [0.0087, 0.084, 0.74, 4.4]}}, "undoped_seebeck_coefficient_microvolt_per_K": {"600 K": -485, "900 K": -434}, "undoped_seebeck_coefficient_with_scattering_by_density_of_states_microvolt_per_K": {"600 K": -672, "900 K": -558}, "undoped_seebeck_coefficient_by_axis_microvolt_per_K": {"a": {"600 K": -547, "900 K": -447}, "b": {"600 K": -567, "900 K": -492}, "c": {"600 K": 319, "900 K": null}}, "undoped_conductivity_over_relaxation_time_1e18_per_ohm_m_s": {"600 K": 0.00015, "900 K": 0.0099}, "undoped_conductivity_over_relaxation_time_by_axis_1e18_per_ohm_m_s": {"a": {"600 K": 6.9e-05, "900 K": 0.0043}, "b": {"600 K": 0.00034, "900 K": 0.023}, "c": {"600 K": 4e-05, "900 K": 0.0023}}, "undoped_carriers_of_each_sign_per_cm3": {"600 K": 1500000000000000.0, "900 K": 1.1e+17}, "fermi_level_above_the_conduction_band_bottom_eV": {"300 K": [-0.06, 0.0, 0.12, 0.49], "600 K": [-0.19, -0.06, 0.09, 0.48], "900 K": [-0.33, -0.15, 0.06, 0.47]}, "conductivity_mass_in_electron_masses": {"300 K": [0.37, 0.37, 0.38, 0.53], "600 K": [0.38, 0.39, 0.4, 0.54], "900 K": [0.4, 0.4, 0.42, 0.56]}, "seebeck_mass_in_electron_masses": {"300 K": [0.63, 0.63, 0.7, 0.52], "600 K": [0.67, 0.68, 0.7, 0.52], "900 K": [0.68, 0.68, 0.68, 0.53]}, "highest_power_factor_over_relaxation_time_1e10_W_per_m_K2_s": {"300 K": 6.2, "600 K": 18, "900 K": 28}, "doping_at_that_power_factor_per_cm3": {"300 K": 9e+19, "600 K": 1e+20, "900 K": 2e+20}, "seebeck_coefficient_at_that_power_factor_microvolt_per_K": {"300 K": -95, "600 K": -136, "900 K": -155}, "with_a_coefficient_of_at_least_100_microvolt_per_K": {"highest_power_factor_over_relaxation_time_1e10_W_per_m_K2_s": {"300 K": 6.1}, "doping_at_that_power_factor_per_cm3": {"300 K": 8e+19}, "seebeck_coefficient_at_that_power_factor_microvolt_per_K": {"300 K": -100}}, "gap_of_these_bands_eV": 1.09}, "ground_state": {"method": "r²SCAN+rVV10", "program": "dft", "energy_above_hull_meV_per_atom": 0, "magnetic_order": "none"}, "notes_on_the_results": {"notes": ["The bands have a gap of 1.09 eV, against a gap of 1.09 eV without spin–orbit coupling.", "The sums count the calculated bands' states within 1.2 eV of the band edges, with BoltzTraP2's limit on the Fermi function's argument (fd._FD_XMAX) set to 60. For the second set, our script finds the mean squared velocity at each energy in bins of 0.005 meV, on up to eight randomly shifted k-meshes.", "BoltzTraP2 interpolated the bands from 396 k-points that symmetry leaves distinct, and misses further points near the edges by about 2 meV. The crystal's lattice planes lie up to 13.8 Å apart, so each k-point near a band edge was put on a line of 16 across the zone, at right angles to those planes. As a check, the sums were repeated with lines of half as many, and with a Fourier series that is smoother from one line to the next, each time with other random shifts. That changes the given tables of Seebeck coefficients and conductivities by 5% or less, with a coefficient's size taken as at least 86 μV/K and at most 500. Any that it changes by over 5%, or doesn't give, is null, as is an axis's coefficient wherever its conductivity is. So is any mass or power factor that rests on one, or itself changes by over 10%, or whose best doping isn't settled.", "The undoped values hang on the gap, and the coefficient above all on the assumption that electrons and holes have the same relaxation time. At 600 K they hold only for a perfect crystal, since a real one's defects can outnumber so few carriers. At 300 K so few carriers cross the gap that they aren't given.", "The values without an axis are for grains of all orientations side by side. It can conduct under 5% as well along c as it does at best, so the coefficient there is of little use, and a few carriers of the other sign can set it.", "The highest power factor is sought among the dopings of 10¹⁷ to 10²¹ per cm³ that give the coefficient the carriers' own sign, and leave the Fermi level within 0.5 eV of the gap. At 300 K its coefficient is under 100 μV/K in size, so the carriers' own conduction of heat would leave a poor thermoelectric.", "The remaining notes are on the crystal's structure and ground state.", "Learned potentials relaxed some other structures of this formula and put them higher, and DFT didn't calculate them, so one may still be lower.", "At its size, the gap in r²SCAN+rVV10 is typically 20 to 40% too narrow, by our tests, and can be under half the real one."]}, "run_times": {"this_property": ["r²SCAN single point (28 atoms, 12 k-points): 21 s on 4 vCPUs (AMD EPYC).", "r²SCAN single point (28 atoms, 48 k-points): 14 s on 16 vCPUs (AMD EPYC).", "r²SCAN single point with band energies (28 atoms, 12 k-points, bands at 45 k-points): 20 s on 16 vCPUs (AMD EPYC).", "r²SCAN single point with band energies (28 atoms, 12 k-points, bands at 4 k-points): 26 s on 4 vCPUs (AMD EPYC).", "r²SCAN+SOC single point with band energies, 4 runs (28 atoms, 12 k-points): from 40 s (bands at 19 k-points) to 2.4 min (bands at 91 k-points) on 16 vCPUs (AMD EPYC), summing to 5.4 min.", "r²SCAN+SOC single point with band energies, 2 runs (28 atoms, 12 k-points): 2.3 min (bands at 116 k-points) and 5.4 min (bands at 115 k-points) on 16 vCPUs (Intel Xeon).", "BoltzTraP2, band interpolation and Boltzmann transport, 3 runs (28 atoms, 26 bands): from 17 s (396 irreducible k-points) to 21 s (286 irreducible k-points) on 4 vCPUs, summing to 56 s.", "Together these used 3.8 vCPU-hours."]}}